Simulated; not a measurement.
{"formula": "C4H12AlLi", "space_group": "P2_1/c", "property": "relaxed structure and formation energy", "method": {"name": "r²SCAN+rVV10", "program": "dft", "known_error": "On molecular and organic crystals with hydrogen in our tests, none with a Hubbard U, it put 14 formation energies 0.1 eV per atom below their measured enthalpies, and made volumes 5% too small, on average. Its competing phases and elements may have used any of our builds. Put on one zero, their energies agreed within 0.13 meV per atom in nine of ten, but about one magnetic run in fifty ended in another state."}, "notes": ["The hull is built from a list of measured and predicted phases of these elements, in the same method. Most of those were relaxed by a learned potential and then loosely by DFT, which in a few left the potential's cell as it was.", "The formation energy leaves out zero-point energy, which matters with so much hydrogen.", "An organic compound can lie far above the hull and still keep, since its bonds change only over high barriers.", "The groups are judged by their atoms' distances, and leave out bonds to metals.", "A label such as C1 counts that element's sites, in the structure's order.", "The formation energy is relative to bcc Li, fcc Al, graphite and H₂ molecules.", "The gap in r²SCAN+rVV10 is typically 20 to 30% too narrow, by our tests."], "structure": {"cell": {"a": 6.199, "b": 11.378, "c": 10.474, "beta": 117.81}, "sites": [["Li", "4e", 0.1671, 0.0651, 0.2731], ["Al", "4e", 0.2045, 0.6929, 0.254], ["C", "4e", 0.0949, 0.1558, 0.4363], ["C", "4e", 0.201, 0.6027, 0.4203], ["C", "4e", 0.1968, 0.6337, 0.7848], ["C", "4e", 0.5048, 0.6429, 0.241], ["H", "4e", 0.0306, 0.6096, 0.791], ["H", "4e", 0.0481, 0.6082, 0.4457], ["H", "4e", 0.0422, 0.1931, 0.5142], ["H", "4e", 0.1425, 0.0642, 0.4724], ["H", "4e", 0.1974, 0.5927, 0.6903], ["H", "4e", 0.2498, 0.5096, 0.4248], ["H", "4e", 0.2648, 0.2014, 0.4583], ["H", "4e", 0.3528, 0.6434, 0.5144], ["H", "4e", 0.3578, 0.6052, 0.883], ["H", "4e", 0.3882, 0.0858, 0.1664], ["H", "4e", 0.4478, 0.5935, 0.1403], ["H", "4e", 0.6149, 0.7189, 0.243]], "relaxed_in": "r²SCAN+rVV10", "before_relaxation": {"source": "a calculated one from the Materials Project", "space_group": "P2_1/c", "cell": {"a": 6.463, "b": 11.785, "c": 12.064, "beta": 117.05}, "sites": [["Li", "4e", 0.1631, 0.0503, 0.26], ["Al", "4e", 0.1896, 0.6817, 0.2513], ["C", "4e", 0.0937, 0.1371, 0.41], ["C", "4e", 0.1813, 0.61, 0.4027], ["C", "4e", 0.1847, 0.6474, 0.7676], ["C", "4e", 0.4786, 0.6259, 0.2436], ["H", "4e", 0.026, 0.6231, 0.7745], ["H", "4e", 0.0389, 0.6308, 0.4266], ["H", "4e", 0.05, 0.1733, 0.4813], ["H", "4e", 0.1281, 0.0465, 0.437], ["H", "4e", 0.1823, 0.6097, 0.683], ["H", "4e", 0.2105, 0.5172, 0.4155], ["H", "4e", 0.2624, 0.1768, 0.43], ["H", "4e", 0.3366, 0.6474, 0.4806], ["H", "4e", 0.3395, 0.6188, 0.8516], ["H", "4e", 0.3673, 0.1483, 0.1691], ["H", "4e", 0.4658, 0.533, 0.2311], ["H", "4e", 0.4891, 0.6658, 0.1636]]}}, "values": {"formation_energy_eV_per_atom": -0.226, "energy_above_hull_meV_per_atom": 45, "cohesive_energy_eV_per_atom": 3.8, "band_gap_eV": 4.9, "gap_is_direct": true, "least_direct_gap_eV": 4.9, "density_g_per_cm3": 0.96, "volume_Å3_per_atom": 9.08, "magnetic_order": "none", "covalent_groups_of_non_metals_per_formula_unit": {"CH3": 4}, "dimensions_of_bonding": 2, "is_polar": false, "nearest_neighbours_Å": {"C–H": 1.1, "Al–C": 2.0, "Li–C": 2.21}, "neighbours": {"Li": "4 C at 2.21 to 2.29 Å [LiC₄ tetrahedron, angles 97 to 118°]", "Al": "4 C at 2.00 to 2.04 Å [AlC₄ tetrahedron, angles 106 to 112°]", "C1, C2, C3 and C4": "3 H at 1.10 Å, 1 Al at 2.00 to 2.04 Å and 1 Li at 2.21 to 2.29 Å", "H1, H2, H3, H4, H5, H6, H7, H8, H9, H10, H11 and H12": "1 C at 1.10 Å"}, "shortest_distances_of_other_pairs_Å": {"Li–Al": 2.63}, "lowest_mixture_of_other_formulas": [{"formula": "CH4", "space_group": "I-43m", "share_of_atoms": 0.764, "formation_energy_eV_per_atom": -0.258, "structure_is_from": "the Materials Project"}, {"formula": "LiH", "space_group": "Fm-3m", "share_of_atoms": 0.111, "formation_energy_eV_per_atom": -0.48, "structure_is_from": "the Materials Project"}, {"formula": "Al4C3", "space_group": "R-3m", "share_of_atoms": 0.097, "formation_energy_eV_per_atom": -0.225, "structure_is_from": "the Materials Project"}, {"formula": "C", "share_of_atoms": 0.028}], "energy_above_that_mixture_meV_per_atom": 45}, "measured": ["Measured: volume 9.75 Å³/atom (100 K, diffraction)."], "notes_on_the_results": {"notes": ["DFT reaches this structure both by itself and after a learned potential has taken the relaxation's first steps. No distortion of lower symmetry was looked for, except any that an order of spins or orbitals brings, so the crystal may be unstable against one.", "Through its 4 C, Li shares an edge with 1 Al, and corners with 2 Al. Through its 4 C, Al shares an edge with 1 Li, and corners with 2 Li.", "The strongest bonds, judged by their lengths, form layers, and the shortest contact between those is H–H at 2.29 Å. Between atoms other than H it is C–C at 3.85 Å.", "No moments survive from a start with parallel spins.", "The band gap is direct, at Γ."]}, "run_times": {"relaxation_and_ground_state": ["The learned potential PET-MAD, first guess at the structure, which DFT may not use (72 atoms): 33 s on 4 vCPUs (AMD EPYC).", "r²SCAN+rVV10 single point, 2 runs (72 atoms, 12 k-points, spin-polarised): 16 to 21 s each on 16 vCPUs (Intel Xeon).", "r²SCAN+rVV10 relaxation, 4 runs (72 atoms): from 7 s (12 k-points, 2 steps) to 52 s (12 k-points, 13 steps) on 16 vCPUs, summing to 1.8 min.", "r²SCAN+rVV10 single point with band energies, 2 runs (72 atoms, 20 k-points): 10 s (bands at 5 k-points) and 59 s (bands at 63 k-points) on 16 vCPUs (Intel Xeon).", "Together these used 60 vCPU-minutes."]}}